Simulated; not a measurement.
{"formula": "SrMoO3", "space_group": "C2/m", "property": "barrier to an ion's migration", "of": {"ion": "O", "charge": -2, "mechanism": "vacancy", "path": "the easiest"}, "method": {"name": "r²SCAN+U (U = 2.7 eV on Mo) in a supercell, on paths from nudged elastic bands in the learned potential PET-OMat", "program": "The DFT code, with UPET 0.3.1 and ASE 3.30 for the paths", "known_error": "For doubly charged ions in magnets we have compared only two barriers with measurements, and r²SCAN+U was within the measured range for Co in CoO, and 0.4 eV above it for Ni in NiO, where half of that came from a saddle that ended in a higher electronic state."}, "notes": ["Those differ slightly, which adds to the error of any difference between the runs, and can by itself fail a check.", "The search ran in the learned potential PET-OMat, in a supercell of 80 atoms that repeats every 11.2 Å, with the crystal's lattice held. The vacancy is made by removing O²⁻, against a uniform background charge.", "The remaining notes are on the crystal's structure and ground state.", "The gap in r²SCAN+U may be too narrow, but a U on Mo or W can also open a gap in a crystal that is really a metal.", "r²SCAN+U can choose the wrong magnetic order, or give one to a crystal that really has none.", "With a U, an order of the d orbitals can distort a crystal far more than it really does."], "caution": "Some of these results are doubtful; see the notes after them.", "values": {"barrier_eV": null}, "structure": {"cell": {"a": 7.874, "b": 8.086, "c": 5.596, "beta": 133.94}, "sites": [["Sr", "4i", 0.2489, 0, 0.4986], ["Mo", "4e", 0.25, 0.25, 0], ["O", "4g", 0, 0.2223, 0], ["O", "4h", 0, 0.2142, 0.5], ["O", "4i", 0.3062, 0, 0.0582]], "relaxed_in": "r²SCAN+U (U = 2.7 eV on Mo)", "starting_structure": "a calculated one from the Materials Project"}, "ground_state": {"method": "r²SCAN+U", "program": "dft", "energy_above_hull_meV_per_atom": 9, "magnetic_order": "antiferromagnetic"}, "notes_on_the_results": {"notes": ["No barrier is given, since with the charge of O as a simple ion, the vacancy's supercell has no gap left, so either that isn't its charge or the supercell is too small.", "In PET-OMat the perfect supercell is slightly unstable: relaxed from small random shifts, its atoms end up to 0.31 Å from their sites, and its energy falls by 5.3 meV per atom, or 0.43 eV in all. The hops are those of the distorted supercell, with one of each kind standing for the rest.", "As the potential relaxes it, without DFT, the vacancy is lowest at O1. It is 0.20 eV higher at O2 and 0.25 eV higher at O3. In r²SCAN+U, with the potential's correction for the cell's size, O1 is the lowest, and O2 is 0.27 eV higher and O3 is 0.43 eV higher.", "Energies are counted from the vacancy's lowest form, and the potential's values, with the same correction for the cell's size, are in brackets. Those values and all of the potential's other figures below come from structures that the potential relaxed and DFT didn't. The vacancy's hop calculated in r²SCAN+U is one from O1 to O2, of 2.80 Å along c, with its saddle at 1.00 eV (1.02).", "The potential's own energies, on structures that it relaxed and DFT didn't, give 1.02 eV. Taken as they stand, DFT's give a path along c at 1.00 eV, which includes +0.01 eV for the cell's size, from structures that the potential relaxed and DFT didn't. That figure fails a check, so it may be far off, and doesn't count as a value.", "In the supercell the potential has 1.01 eV for the saddle that limits its own easiest path, and on the same structures, with no atom moved, a second potential, MACE-MPA-0, has 0.67 eV.", "The remaining notes are on the crystal's structure and ground state.", "The crystal's relaxation began in space group Imma with 10 atoms in the primitive cell, and didn't keep that symmetry.", "The crystal lies 9 meV per atom above another structure of this formula, one from the Materials Project in space group P-1.", "Against the structure on which the magnetic orders were first compared, the lowest one's relaxation strains the crystal by up to 1.3% and shifts atoms by up to 0.09 Å."]}, "run_times": {"this_property": ["The learned potential PET-OMat, relaxations and nudged elastic bands for a vacancy's hops, then single points of the smaller cell in MACE-MPA-0 (79 atoms, at least 9 paths, minima and saddles relaxed again with 319 atoms): 9.4 min on 16 vCPUs (AMD EPYC).", "The learned potential PET-OMat, finite-difference Hessian to precondition DFT's steps, 4 runs (79 atoms): 57 to 68 s each on 4 vCPUs (AMD EPYC), summing to 4.1 min.", "r²SCAN+U single point, 30 runs (79 atoms, 4 k-points, spin-polarised, charged cell): 40 s to 2.7 min each on 16 vCPUs (AMD EPYC), summing to 30 min.", "r²SCAN+U single point, 2 runs (79 atoms, 4 k-points, spin-polarised, charged cell): 3.5 to 36 min each on 16 vCPUs (AMD EPYC).", "Together these used 21 vCPU-hours."]}}